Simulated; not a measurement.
{"formula": "Ti2Pd5Cu", "space_group": "I4/mmm", "property": "optical response and colour of a metal", "method": {"name": "r²SCAN", "program": "dft", "known_error": "In our tests on 21 metals, its reflectance near 633 nm missed the measured one by 4 percentage points in the median, but by 19 to 28 in copper, TiN and AuAl₂, and in an earlier test by 38 in VN."}, "notes": ["The spectrum is that of independent particles, without local fields or spin–orbit coupling. The free electrons' damping isn't calculated, but taken as 0.1 eV. The transitions between bands are smeared by 0.1 eV, and their lifetimes, which would smooth peaks and dips, are left out.", "A reflectance is a flat surface's at normal incidence, and the colour is that of its mirror reflection in daylight. They and ε are means over polarisations. The film is free-standing and has that mean ε, and the sunlight is AM1.5G. The sphere is far smaller than the wavelength, and a value for a range is a mean over photon energy. The dip is the lowest clear local minimum from 390 to 750 nm, and its place is only rough.", "These are the figures of the magnetic order that is given, and can change much with that order. The plasma energy and colour can be far off if the moments are false.", "The lowest plasmon is taken as the first energy at which ε₁ rises through zero with an ε₂ under 2, or under 5 if that zero is sharp. The strongest peak of energy loss can lie far higher. Over 8 eV ε₁ often grazes zero, so the plasmon can be many eV wide, and another zero could have counted. Its energy hasn't been tested against measurement.", "The remaining notes are on the crystal's structure and ground state.", "r²SCAN can give a metal moments that are too large, or that the real one lacks, and can choose the wrong order."], "caution": "The crystal's structure or ground state is in some doubt; see the notes after the results.", "structure": {"cell": {"a": 5.554, "c": 7.528}, "sites": [["Ti", "4c", 0, 0.5, 0], ["Pd", "2a", 0, 0, 0], ["Pd", "8f", 0.25, 0.25, 0.25], ["Cu", "2b", 0, 0, 0.5]], "relaxed_in": "r²SCAN", "starting_structure": "a calculated one from the Alexandria database"}, "values": {"unscreened_plasma_energy_of_free_electrons_eV": 2.89, "least_unscreened_plasma_energy_over_polarisations_eV": 2.76, "polarisation_of_plasmon_and_onset": "along c", "lowest_plasmon_eV": 9.63, "interband_onset_eV": null, "reflectance_percent": {"450 nm": 61, "550 nm": 64, "633 nm": 66, "650 nm": 66}, "permittivity_at_633_nm": {"ε1": 1.5, "ε2": 48}, "dip_in_reflectance": {"wavelength_nm": 410, "reflectance_percent": 58}, "interband_ε2": {"0.5 eV": 29, "0.75 eV": 23, "1 eV": 26, "1.25 eV": 32, "1.5 eV": 42, "2 eV": 45, "3 eV": 21, "5 eV": 6.0}, "colour_CIELAB": {"L*": 84, "a*": 0, "b*": 3, "C*": 3}, "sunlight_absorbed_by_an_opaque_piece_percent": 39, "daylight_through_a_10_nm_film_percent": 11, "width_of_hyperbolic_range_eV": 0.0, "absorption_of_a_small_sphere_in_water_um2_per_um3": {"400 to 700 nm": 9.3, "700 to 1350 nm": 2.2}, "mean_interband_ε2_from_800_to_2500_nm": 29}, "ground_state": {"method": "r²SCAN", "program": "dft", "energy_above_hull_meV_per_atom": 73, "magnetic_order": "antiferromagnetic", "kind_of_order_is_decided_in_this_method": false}, "notes_on_the_results": {"notes": ["The free electrons' plasma energy is 2.89 eV (2.8 across c and 3.1 along c). The plasmon is given for light polarised along c, where the crystal conducts best. That polarisation's ε₁ first rises through zero at 0.57 eV, but with an ε₂ of 32 that is too damped to count as a plasmon. The lowest zero that is sharp, or has little loss, is the plasmon at 9.63 eV.", "Up to 8 eV, the mean ε₂ of the transitions between bands has a local peak of 50 at 1.8 eV. For light polarised along c, the ε₂ of the transitions between bands is already over 1 at 0.3 eV, the lowest energy that is looked at, so no onset is given. A clear window, in which it stays under 1 just above the plasmon, is looked for only where the plasmon lies under 5 eV.", "At 633 nm, by axis, ε is 4.2 + 46i across c and −3.8 + 50i along c. Depending on the polarisation, it reflects 65% across c and 68% along c, a contrast of 3 points.", "The absorption of a small sphere of it in water has no strong, clear peak between 0.5 and 5 eV, but rises to 88 μm² per μm³ by 5 eV. The sphere's plasmon needs ε₁ near −3.5 and a small ε₂.", "From 0.44 eV to 0.57 eV, ε₁ is negative for one polarisation and positive for another, and that is the widest of several such stretches. But to count as hyperbolic it has to be larger in size than ε₂ in both, and no such range is 0.05 eV wide. Within that stretch it comes nearest at 0.49 eV, where ε is 7.1 + 33i across c and −8.1 + 43i along c.", "The remaining notes are on the crystal's structure and ground state.", "The magnetic order is undecided, since the lowest states are too close to rank with confidence."]}, "run_times": {"this_property": ["r²SCAN single point with independent-particle optics (8 atoms, 9×9×9 k-mesh, 140 bands, k·p interpolation between the k-points, spin-polarised): 1.9 min on 16 vCPUs (AMD EPYC)."]}}